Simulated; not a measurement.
{"formula": "Ti3PtO", "space_group": "Cmcm", "property": "orbital make-up of the electronic states", "method": {"name": "r²SCAN, with Löwdin's projections of the states", "program": "our DFT code", "known_error": "In our tests on 61 crystals, our DFT code and VASP agreed within 0.05 eV on a centre and 1 point on a share nine times in ten, but another choice of orbitals often changes a share by 10 to 60% of itself, and typically moves a centre by 0.1 eV, or by 0.3 for an early metal's d and 0.7 for a metal's p."}, "notes": ["Our DFT code projects the states on free atoms' orbitals, made orthogonal by Löwdin's method, and our own script averages over energy, so counts and shares are approximate.", "A shell's centre is the mean energy of the middle 80% of its filled states, over all its element's atoms, and its marks are the means around their 10% and 90% points. Its count includes its share of the bonds, so a formally empty shell has one too.", "What a shell has below the lowest energy that is counted, as in the 2s bands of N, O and F, is left out, so its count can be short.", "Energies are from the Fermi level, and states are counted down to −12 eV. A shell may have gaps between its marks, so its centre is a mean and needn't be a level. Weight in a distant band can pull a mark far out, and the centre too.", "Densities of states are of both spins, and are converged to about 5%, except beside narrow peaks and in dips. Those at the Fermi level are averaged over about 0.1 eV, so beside a steep edge they take in its tail.", "The rest of the states lies in shells that aren't named, such as most elements' outer s, or in no orbital, as between the atoms. Most metals' empty p shells aren't projected on, so their neighbours' counts and shares take in part of that weight.", "These states are calculated without spin–orbit coupling, which would split Pt 5d."], "caution": "The crystal's structure or ground state is in some doubt; see the notes after the results.", "structure": {"cell": {"a": 3.1, "b": 10.613, "c": 8.311}, "sites": [["Ti", "4c", 0, 0.0436, 0.25], ["Ti", "8f", 0, 0.3723, 0.0488], ["Pt", "4c", 0, 0.7502, 0.25], ["O", "4a", 0, 0, 0]], "relaxed_in": "r²SCAN", "starting_structure": "a calculated one from the Open Quantum Materials Database"}, "values": {"filled_shells": {"Ti 3d": {"electrons_per_atom": 2.8, "centre_eV": -2.16, "lower_mark_eV": -6.5, "upper_mark_eV": -0.3}, "Pt 5d": {"electrons_per_atom": 8.8, "centre_eV": -4.39, "lower_mark_eV": -5.1, "upper_mark_eV": -2.7}, "O 2p": {"electrons_per_atom": 4.9, "centre_eV": -7.73, "lower_mark_eV": -8.3, "upper_mark_eV": -6.2}}, "states_at_the_fermi_level_per_eV_per_atom": 0.7, "mean_states_per_eV_per_atom_in_ranges_from_the_fermi_level": {"−1.5 to 0 eV": 0.74, "−0.3 to 0 eV": 0.62, "0 to 0.3 eV": 0.76, "0 to 1.5 eV": 1.0}, "shares_at_the_fermi_level_percent": {"Ti 3d": 80, "Pt 5d": 8, "O 2p": 1, "the rest": 11}, "states_at_the_fermi_level_per_eV_per_atom_of_its_element": {"Ti 3d": 0.94, "Pt 5d": 0.29, "O 2p": 0.044}}, "ground_state": {"method": "r²SCAN", "program": "our DFT code", "energy_above_hull_meV_per_atom": 25, "magnetic_order": "none"}, "notes_on_the_results": {"notes": ["Within 1.5 eV of the Fermi level the density of states, per eV and atom and averaged over about 0.1 eV, is highest (1.45) at +1.25 eV. Within 1.5 eV of the Fermi level it is lowest (0.57) at the lower end of that range.", "The remaining notes are on the crystal's structure and ground state.", "The crystal lies 25 meV per atom above another structure of this formula, one built by analogy in space group I4/mcm."]}, "run_times": {"this_property": ["Our DFT code, r²SCAN single point with density of states (10 atoms, 720 k-points, 3,872-point k-mesh for the density of states): 99 s on 16 vCPUs (Intel Xeon)."]}}